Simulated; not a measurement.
{"formula": "SrFe3Cr9O19", "space_group": "P6_3/mmc", "property": "refractive index and optical absorption", "method": {"name": "r²SCAN+U by independent particles, moved to HSE06's gap, without excitons, local fields, phonons or spin–orbit coupling", "program": "dft", "known_error": "We have no test on magnets, and in our tests on 54 other crystals with direct gaps over 1.2 eV, it missed the refractive index measured below the gap by 3% on average."}, "notes": ["The onsets share the error of HSE06's gap. In our tests on 44 magnetic insulators of 3d metals, HSE06 missed the measured gap, mostly an edge of absorption, by 0.7 eV on average, and was usually too wide.", "The remaining notes are on the crystal's structure and ground state.", "In our tests on oxides, the gap in r²SCAN with a U missed measured ones by 0.5 eV on average, and was about as often too wide as too narrow.", "r²SCAN+U can choose the wrong magnetic order, or give one to a crystal that really has none."], "caution": "Some of these results are doubtful; see the notes after them.", "values": {"refractive_index_at_long_wavelengths": 2.32, "electronic_permittivity": 5.37, "refractive_index_at_589_nm": 2.63, "refractive_index_at_589_nm_by_polarisation": {"across c": 2.65, "along c": 2.6}, "birefringence_at_long_wavelengths": 0.058, "birefringence_at_589_nm": 0.042, "abbe_number": null, "onset_of_direct_absorption_at_1_per_μm_eV": 2.12, "onset_above_band_gap_eV": 0.28, "onset_of_direct_absorption_at_10_per_μm_eV": 2.48, "direct_absorption_at_589_nm_per_μm": 0.67, "efficiency_of_an_ideal_solar_cell_0.5_μm_thick_by_direct_absorption_percent": 20.0}, "structure": {"cell": {"a": 5.841, "c": 22.646}, "sites": [["Sr", "2c", "1/3", "2/3", 0.25], ["Fe", "2b", 0, 0, 0.25], ["Fe", "4f", "1/3", "2/3", 0.5276], ["Cr", "2a", 0, 0, 0], ["Cr", "4f", "1/3", "2/3", 0.6918], ["Cr", "12k", 0.1678, 0.3356, 0.1084], ["O", "4e", 0, 0, 0.1523], ["O", "4f", "1/3", "2/3", 0.0571], ["O", "6h", 0.8148, 0.6296, 0.25], ["O", "12k", 0.1538, 0.3076, 0.5534], ["O", "12k", 0.4928, 0.9856, 0.1516]], "relaxed_in": "r²SCAN+U (U = 2.5 eV on Fe and 1 eV on Cr)", "starting_structure": "a guess, made by putting other elements into another crystal's structure, and relaxing or resizing it with learned potentials"}, "ground_state": {"method": "r²SCAN+U", "program": "dft", "energy_above_hull_meV_per_atom": 0, "magnetic_order": "ferrimagnetic"}, "notes_on_the_results": {"notes": ["Every transition is moved up by 1.09 eV, which makes the least direct gap 1.84 eV, as in HSE06. That is also its band gap.", "The transition across r²SCAN+U's least direct gap, at Γ, is weak: its Kane energy 2|p|²/m is 0.02 eV, as a mean over polarisations (0.02 across c and 0.00 along c). Several states lie at each end, and the Kane energy is summed over those at one end. The first transition at that point whose mean Kane energy is 1 eV or more lies 2.96 eV higher.", "The polarisations' onsets lie close together: their spread, from where one reaches 1 per μm to where all do, is 0.01 eV.", "Up to 9 eV, the mean ε₂, smoothed by 0.1 eV, has peaks of 2.8 at 3.4 eV and 6.5 at 7.6 eV.", "Light of 589 nm lies above the direct gap, so the index there is the real part of a complex one, which we haven't tested and which can change fast with the wavelength. The mean index rises by 0.0895 from 656 to 486 nm, for an Abbe number of 18.3, which doesn't count, since the crystal absorbs at or near those wavelengths.", "Sunlight (AM1.5G) offers 18.4 mA/cm² above the band gap of 1.84 eV, of which a film 500 nm thick on a mirror, with no reflection at its front, absorbs 14.1. With only the radiative loss of a perfect absorber with that gap, a film's efficiency would be 20.0%. That is as uncertain as the absorption near the edge.", "The shift exceeds the gap that it corrects, so the strength of the absorption near the edge is uncertain. Where that absorption is strong, the index is uncertain too, even at long wavelengths. In a magnet one shift for all transitions is crude, and those within an ion's own shell, which colour many such crystals, are missing."]}, "run_times": {"this_property": ["HSE06 single point with band energies (64 atoms, 9 k-points, bands at 4 k-points, spin-polarised): 89 s on 32 vCPUs (Intel Xeon).", "r²SCAN+U single point with independent-particle optics (64 atoms, 98 k-points, 599 bands, k·p interpolation between the k-points, spin-polarised): 11 min on 16 vCPUs (Intel Xeon).", "r²SCAN+U single point with independent-particle optics (64 atoms, 98 k-points, 1 k-point for the optics, 207 empty bands, spin-polarised): 5.3 min on 16 vCPUs (Intel Xeon).", "Together these used 5.0 vCPU-hours."]}}